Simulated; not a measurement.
{"formula": "CuZnP2O7", "space_group": "P-1", "property": "band gap and magnetic moments under pressure", "method": {"name": "r²SCAN, from cells of slightly less and more volume with the shape and atoms relaxed, at 0 K", "program": "dft", "known_error": "In our tests of r²SCAN on nine mostly stiff crystals without moments, the gap's dE/d ln V was on average 1.0 eV from the measured one and its dE/dP 7 meV per GPa, though a soft crystal's error per GPa can be many times that, and those tests say nothing of a magnet's slopes."}, "notes": ["The remaining notes are on the crystal's structure and ground state.", "r²SCAN can choose the wrong magnetic order, or give one to a crystal that really has none."], "caution": "Some of these results are doubtful; see the notes after them.", "structure": {"cell": {"a": 5.367, "b": 6.313, "c": 7.467, "alpha": 98.64, "beta": 88.46, "gamma": 108.08}, "sites": [["Cu", "2i", 0.2231, 0.1591, 0.3219], ["Zn", "2i", 0.1741, 0.6576, 0.8542], ["P", "2i", 0.273, 0.1973, 0.8805], ["P", "2i", 0.3198, 0.6896, 0.4092], ["O", "2i", 0.1028, 0.9516, 0.8219], ["O", "2i", 0.1039, 0.3505, 0.9265], ["O", "2i", 0.145, 0.4516, 0.333], ["O", "2i", 0.1959, 0.8687, 0.3915], ["O", "2i", 0.414, 0.6969, 0.6032], ["O", "2i", 0.4154, 0.2727, 0.7006], ["O", "2i", 0.4662, 0.2153, 0.0284]], "relaxed_in": "r²SCAN", "starting_structure": "a calculated one from the Materials Project"}, "values": {"gap_slope_with_pressure_meV_per_GPa": -7.0, "gap_slope_with_log_volume_eV": 0.8, "least_direct_gap_slope_with_log_volume_eV": 0.66, "log_moment_slope_with_log_volume": 0.06, "hydrostatic_bulk_modulus_GPa": 115}, "ground_state": {"method": "r²SCAN", "program": "dft", "energy_above_hull_meV_per_atom": 0, "band_gap_eV": 1.72, "magnetic_order": "antiferromagnetic"}, "notes_on_the_results": {"notes": ["With 2% less and more volume (steps of 0.02 in ln V), and the shape and atoms relaxed, in the same magnetic order, the pressure changes by +2.54 and −2.06 GPa, which is a bulk modulus of 115 GPa. Each 1% of volume changes a by 0.31%, b by 0.19% and c by 0.51%, and the angles too.", "The r²SCAN gap changes by −14 meV when squeezed and by +18 meV when stretched, so dE/d ln V is 0.80 eV and dE/dP is −7.0 meV per GPa.", "The least direct gap changes by −11 meV when squeezed and by +15 meV when stretched, so its dE/d ln V is 0.66 eV and its dE/dP is −5.7 meV per GPa.", "The integral of the spin density's size, which is 0.10 μB per atom, changes by −0.11% when squeezed and by +0.12% when stretched, so d ln m/d ln V is 0.06.", "A slope of under 1 eV in the volume is within the method's error, so even its sign is unsure.", "The remaining notes are on the crystal's structure and ground state.", "The crystal's relaxation moved far from the starting structure.", "Without a U, the gap in r²SCAN of a compound with moments on an open d shell can be several times too narrow."]}, "run_times": {"this_property": ["r²SCAN relaxation in a fixed cell, 11 runs (44 atoms, 96 k-points, spin-polarised): from 74 s (5 steps) to 7.8 min (7 steps) on 16 vCPUs, summing to 37 min.", "r²SCAN single point with band energies, 3 runs (44 atoms, 96 k-points, bands at 54 k-points, spin-polarised): 51 s to 2.8 min each on 16 vCPUs, summing to 4.7 min.", "Together these used 11 vCPU-hours."]}}